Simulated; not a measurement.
{"formula": "In2SbAs", "space_group": "P-4m2", "property": "band gap", "method": {"name": "HSE06, without phonons or spin–orbit coupling, but for the values that name the coupling", "program": "dft"}, "notes": ["The change that spin–orbit coupling makes to the gap is from HSE06 made self-consistent with it.", "In our tests on 16 gaps under 4 eV, HSE06 with the coupling was 0.2 eV narrower than measured on average, and it can be 1 eV narrower in an ionic crystal."], "caution": "Some of these results are doubtful; see the notes after them.", "structure": {"cell": {"a": 4.456, "c": 6.309}, "sites": [["In", "2g", 0, 0.5, 0.2669], ["Sb", "1a", 0, 0, 0], ["As", "1c", 0.5, 0.5, 0.5]], "relaxed_in": "r²SCAN+rVV10", "starting_structure": "an ordered model of a disordered alloy, made by putting other elements into a structure from the Materials Project or the Crystallography Open Database and relaxing it with the learned potential PET-OMat"}, "values": {"band_gap_eV": 0.14, "gap_type": "direct", "valence_top_at": "Γ", "conduction_bottom_at": "Γ", "least_direct_gap_eV": 0.14, "band_gap_with_spin_orbit_eV": 0.0}, "measured": ["Measured on InAs0.50Sb0.50 (alloy, zinc blende, F-43m): band gap 0.11 eV (film, 5 K, magneto-infrared transmission)."], "ground_state": {"method": "r²SCAN+rVV10", "program": "dft", "energy_above_hull_meV_per_atom": 23, "band_gap_eV": 0.0, "band_gap_with_spin_orbit_eV": 0.0, "magnetic_order": "none"}, "notes_on_the_results": {"notes": ["With the coupling, any gap is under 0.05 eV.", "The remaining notes are on the crystal's structure and ground state.", "Another structure of this formula, one from Alexandria in space group I-42d, lies 13 meV per atom below the crystal.", "The ground state's bands, in r²SCAN+rVV10, touch or overlap only slightly, and that functional can close a real gap."], "on_the_method": {"known_error": "In our tests on 27 semiconductors to which it gave under 1 eV, HSE06 missed the measured gap by 0.2 eV on average."}}, "run_times": {"this_property": ["HSE06 single point (4 atoms, 108 k-points): 8 s on 16 vCPUs (AMD EPYC).", "HSE06 single point with band energies, 3 runs (4 atoms, 108 k-points, bands at 3 k-points): 17 to 19 s each on 16 vCPUs (AMD EPYC), summing to 54 s.", "HSE06+SOC single point with band energies (4 atoms, 108 k-points, bands at 1 k-point): 1.8 min on 16 vCPUs (AMD EPYC).", "Together these used 45 vCPU-minutes."]}}